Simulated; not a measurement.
{"formula": "Ni2FeTaO6", "space_group": "R3", "property": "lattice thermal conductivity", "of": {"temperature_K": 300}, "method": {"name": "the phonons' Boltzmann equation with three-phonon, four-phonon and isotope scattering but none by spins, and wave-like tunnelling between branches, on forces from r²SCAN+U", "program": "The DFT code, phono3py 4.13 and FourPhonon 1.3, with our own scripts for the force constants", "known_error": "In our test of r²SCAN near 300 K on 44 crystals that are bonded in three dimensions, it lay typically 13% above single crystals' measured values and 50% above polycrystals', and one in ten was off by a factor of 2. None of those was a metal or a magnet, or held hydrogen."}, "notes": ["The crystal is taken as perfectly ordered, and any mixing of its elements on one kind of site, as in a solid solution, would usually lower the conductivity, and greatly if their masses differ widely.", "The conductivity is a mean over directions, for the perfect lattice as it is at 0 K, whether or not that survives to this temperature.", "The force constants were fitted to the forces in 70 randomly displaced supercells, with Born charges found by perturbation theory with PBEsol+U, on the crystal as relaxed in that, with a U of 3.5 eV on Fe and 6.2 eV on Ni.", "The forces are those of the antiferromagnetic state that was calculated, at 0 K. Heat that the spins carry is left out, and so is their scattering of phonons. That scattering would lower the lattice's part, above all where the spins are disordered. In our test at 300 K, MnF₂, MnO and MnTe, and NiO and Fe₂O₃ with a U, came out at 0.7 to 1.4 times their measured conductivities, but Cr₂O₃ at 3.4 times.", "The strongest bonds set the cubic forces' share, which says little of a loosely held atom.", "The carriers' medians are weighted by the heat that each mode carries, and that of the free path needn't be the product of the other two. These medians follow whichever modes still carry the heat, so more scattering can raise them.", "Branches are counted from the lowest at each wavevector.", "The phonons' mesh has 1,089 wavevectors, and a listed mode's share of the heat is that of all its equivalent wavevectors together. The modes nearest Γ also stand for the longer waves that the mesh misses, so their shares, and those of the lowest frequencies, depend on the mesh.", "Tunnelling between branches is in the conductivity, and is left out of the shares of the heat and of the medians.", "An element's sites are numbered in the order in which the structure lists them.", "The heat capacity and the diffusivity too are the vibrations' alone.", "Wavevectors q are in the reciprocal axes of the conventional cell.", "The values leave out spin–orbit coupling.", "The remaining notes are on the crystal's structure and ground state.", "In our tests on oxides, the gap in r²SCAN with a U missed measured ones by 0.5 eV on average, and was about as often too wide as too narrow.", "r²SCAN+U can choose the wrong magnetic order, or give one to a crystal that really has none."], "values": {"conductivity_W_per_m_K": 8.2, "conductivity_by_axis_W_per_m_K": {"a": 8.2, "b": 8.2, "c": 8.2}, "isotopically_pure_conductivity_W_per_m_K": 8.2, "conductivity_in_100_nm_grains_W_per_m_K": 4.7, "conductivity_by_axis_within_one_100_nm_grain_W_per_m_K": {"a": 4.7, "b": 4.7, "c": 4.6}, "frequency_below_which_heat_is_carried_in_100_nm_grains_cm-1": {"50%": 83, "90%": 211}, "percent_of_heat_by_the_lowest_three_branches_in_100_nm_grains": 80, "lattice_thermal_diffusivity_mm2_per_s": 2.7, "isochoric_heat_capacity_MJ_per_m3_K": 3.05, "heat_carriers": {"median_free_path_nm": 76, "median_speed_km_per_s": 3.3, "median_lifetime_ps": 16, "percent_of_heat_capacity_that_carries_half_the_heat": 0.46}, "frequency_below_which_heat_is_carried_cm-1": {"50%": 65, "90%": 167}, "percent_of_heat_by_frequency_cm-1": {"0 to 25": 8, "25 to 50": 28, "50 to 75": 24, "75 to 100": 19, "100 to 125": 8, "125 to 150": 1, "150 to 175": 1, "175 to 200": 2, "200 to 225": 3, "over 225": 4}, "percent_of_heat_by_branch": {"1": 29, "2": 27, "3": 33, "4": 1, "5": 1, "6": 1, "7 to 30": 9}, "modes_that_carry_the_most_heat": [{"branch": 3, "at": "q = (1/11, 0, 0)", "equivalent_wavevectors": 6, "frequency_cm-1": 46, "speed_km_per_s": 6.5, "lifetime_ps": 48, "percent_of_heat": 9.2}, {"branch": 3, "at": "q = (0, 0, 1/3)", "equivalent_wavevectors": 2, "frequency_cm-1": 51, "speed_km_per_s": 6.3, "lifetime_ps": 71, "percent_of_heat": 5.6}, {"branch": 1, "at": "q = (1/11, 0, 0)", "equivalent_wavevectors": 6, "frequency_cm-1": 24, "speed_km_per_s": 3.4, "lifetime_ps": 95, "percent_of_heat": 5.1}, {"branch": 1, "at": "q = (0, 1/11, 1/3)", "equivalent_wavevectors": 6, "frequency_cm-1": 35, "speed_km_per_s": 3.3, "lifetime_ps": 71, "percent_of_heat": 3.5}, {"branch": 2, "at": "q = (0, 1/11, 1/3)", "equivalent_wavevectors": 6, "frequency_cm-1": 37, "speed_km_per_s": 3.3, "lifetime_ps": 68, "percent_of_heat": 3.4}, {"branch": 3, "at": "q = (1/11, 0, 1/3)", "equivalent_wavevectors": 6, "frequency_cm-1": 68, "speed_km_per_s": 6.2, "lifetime_ps": 17, "percent_of_heat": 2.8}, {"branch": 2, "at": "q = (1/11, 0, 0)", "equivalent_wavevectors": 6, "frequency_cm-1": 24, "speed_km_per_s": 3.5, "lifetime_ps": 51, "percent_of_heat": 2.8}, {"branch": 3, "at": "q = (1/11, 1/11, 0)", "equivalent_wavevectors": 6, "frequency_cm-1": 78, "speed_km_per_s": 6.0, "lifetime_ps": 16, "percent_of_heat": 2.2}], "heat_capacity_weighted_anharmonic_linewidth_percent_of_frequency": 1.9, "cubic_forces_at_classical_thermal_displacements_percent_of_harmonic": 16, "four_phonon_percent_of_heat_carrying_phonons_scattering": 4, "tunnelling_percent_of_conductivity": 4}, "structure": {"cell": {"a": 5.096, "c": 13.963}, "sites": [["Ni", "3a", 0, 0, 0], ["Ni", "3a", 0, 0, 0.4995], ["Fe", "3a", 0, 0, 0.7064], ["Ta", "3a", 0, 0, 0.2026], ["O", "9b", 0.032, 0.347, 0.2675], ["O", "9b", 0.0367, 0.6797, 0.769]], "relaxed_in": "r²SCAN+U (U = 2.4 eV on Ni and 2.5 eV on Fe)", "starting_structure": "a calculated one from the Alexandria database"}, "ground_state": {"method": "r²SCAN+U", "program": "dft", "energy_above_hull_meV_per_atom": 32, "magnetic_order": "antiferromagnetic"}, "notes_on_the_results": {"notes": ["The conductivity would be 4% higher without four-phonon scattering, and unchanged in the relaxation-time approximation.", "Our own correction for the longest sound waves, which phono3py's mesh samples poorly, gives 16% of the conductivity.", "The grains' walls are taken to scatter every phonon. The conductivity in grains includes 0.30 W/(m K) of tunnelling, which was calculated again with the walls' scattering added to the modes' widths. The values by axis within one grain include tunnelling.", "Tunnelling isn't calculated again for the mean values without four-phonon scattering and with one isotope of each element, but is held at 0.29 W/(m K).", "By the fitted force constants, the lowest optical mode at Γ is 159 cm⁻¹, moving the atoms mostly along c, with 60% of its kinetic energy on Ni (58% on Ni2) and 33% on Ta; and the lowest mode of the waves that double the cell, at q = (0, 1/2, 1), is 99 cm⁻¹, with 67% of its kinetic energy on Ta and 14% on Ni. A mode can be low because its atoms are heavy, so these shares needn't show which atom is held most loosely.", "A separate calculation of its harmonic spectrum, by frozen waves, found no imaginary mode at its own wavevectors."]}, "run_times": {"this_property": ["Drawing of randomly displaced supercells: 2 s on 4 vCPUs (AMD EPYC).", "r²SCAN+U single point, 74 runs (spin-polarised): from 16 s (60 atoms, 6 k-points) to 67 s (100 atoms, 2×2×2 k-mesh) on 16 vCPUs (AMD EPYC), summing to 42 min.", "PBEsol+U single point (20 atoms, 49 k-points, spin-polarised): 14 s on 4 vCPUs (AMD EPYC).", "PBEsol+U single point (20 atoms, 242 k-points, spin-polarised): 14 s on 16 vCPUs (AMD EPYC).", "PBEsol+U relaxation (20 atoms, 49 k-points, spin-polarised, 5 steps): 8 s on 16 vCPUs (AMD EPYC).", "PBEsol+U single point with band energies, 3 runs (20 atoms, 242 k-points, spin-polarised): from 15 s (bands at 15 k-points) to 21 s (bands at 48 k-points) on 16 vCPUs (AMD EPYC), summing to 53 s.", "PBEsol+U DFPT permittivity and Born charges with their ground state (20 atoms, 81 k-points, further k-points of its own for the field's response, spin-polarised): 37 s on 16 vCPUs (AMD EPYC).", "phono3py and FourPhonon, phonon Boltzmann transport with three-phonon scattering and randomly sampled four-phonon processes, after a fit of force constants to given forces (10 atoms, 1,089 three-phonon q-points): 5.4 min on 16 vCPUs (AMD EPYC).", "Together these used 13 vCPU-hours."]}}